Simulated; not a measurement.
{"series": "Adatoms at an A step (with a square microfacet) of Ti(0001)", "what_changes": "the adatom", "about": "These values are gathered from the members' own records, and the series may have further members that aren't given here. A pair of members is compared in the methods that have both. The methods disagree on it if two put it in opposite orders, each by more than any stated margin, and it's otherwise too close to tell if one is within that margin. Signs are counted likewise. A percentage is null where the mean size is within the margin. Agreement between methods doesn't show that they're right.", "quantities": [{"quantity": "barrier for hopping along the step's foot, in eV", "methods_and_checks": ["Plane-wave PAW in the DFT code. Sites and paths were searched on a learned potential that was corrected to each member's first method, and were converged in every semilocal one, while any hybrid's values are single points. The steps lie only four to six rows apart, and wider terraces weren't tried. That, the slab's thinness and its k-mesh can each move a small value by a large part of itself. A barrier for hopping is the highest saddle on the lowest route that was found from the adatom's lowest site to a copy of it, less that site's energy. Against 5 measured barriers along steps, r²SCAN+rVV10's median error is 35% (0.27 eV), and against 10 measured Ehrlich–Schwoebel barriers it is 0.15 eV (120% of their mean size), with 0.68 eV the worst. PBEsol's are 39% and 136%, and RPBE's 30% and 98%. Always guessing the median measured value would err by 18% and 0.05 eV (44%), so both miss our marks. It was noticed afterwards that one measured descent probably counts from a trap at the step's brink. Counted so, r²SCAN+rVV10's median error falls to 0.10 eV (85%), which still misses. Real steps have kinks, at which descent can be easier."], "members": [{"member": "Mg", "r²SCAN+rVV10": 0.173}, {"member": "Al", "r²SCAN+rVV10": 0.427}, {"member": "Ti", "note": "Its own record lists a doubt.", "r²SCAN+rVV10": 0.364}, {"member": "Fe", "note": "Its own record lists a doubt, and the adatom is only metastable on the surface.", "r²SCAN+rVV10": 0.424}, {"member": "Ni", "note": "Its own record lists a doubt.", "r²SCAN+rVV10": 0.482}, {"member": "Cu", "note": "Its own record lists a doubt.", "r²SCAN+rVV10": 0.322}, {"member": "Zn", "note": "Its own record lists a doubt.", "r²SCAN+rVV10": 0.315}, {"member": "Zr", "note": "Its own record lists a doubt.", "r²SCAN+rVV10": 0.516}, {"member": "Ru", "note": "Its own record lists a doubt.", "r²SCAN+rVV10": 0.686}, {"member": "Rh", "note": "Its own record lists a doubt.", "r²SCAN+rVV10": 0.503}, {"member": "Pd", "note": "Its own record lists a doubt.", "r²SCAN+rVV10": 0.3}, {"member": "Ag", "r²SCAN+rVV10": 0.208}, {"member": "Sn", "r²SCAN+rVV10": 0.244}, {"member": "Sb", "r²SCAN+rVV10": 0.281}, {"member": "Hf", "note": "Its own record lists a doubt.", "r²SCAN+rVV10": 0.648}, {"member": "Ir", "note": "Its own record lists a doubt, and the adatom is only metastable on the surface."}, {"member": "Pt", "note": "Its own record lists a doubt.", "r²SCAN+rVV10": 0.489}, {"member": "Au", "r²SCAN+rVV10": 0.291}, {"member": "Bi", "r²SCAN+rVV10": 0.217}], "agreement": {"margin": 0.02, "all methods": {"on_each_member's_sign": {"agree": 18, "disagree": 0}, "on_each_pair's_order": {"agree": 120, "disagree": 8, "too_close_to_tell": 25}}}}, {"quantity": "Ehrlich–Schwoebel barrier, by a hop, in eV"}, {"quantity": "Ehrlich–Schwoebel barrier, by exchange, in eV"}, {"quantity": "energy at the step's foot, from the terrace, in eV", "methods_and_checks": ["Plane-wave PAW in the DFT code. Sites and paths were searched on a learned potential that was corrected to each member's first method, and were converged in every semilocal one, while any hybrid's values are single points. The steps lie only four to six rows apart, and wider terraces weren't tried. That, the slab's thinness and its k-mesh can each move a small value by a large part of itself. It is negative where the step's foot binds the adatom more strongly than the terrace does. It wasn't checked against measurements."], "members": [{"member": "Mg", "r²SCAN+rVV10": -0.218}, {"member": "Al"}, {"member": "Cr", "note": "Its own record lists a doubt, and the adatom is only metastable on the surface.", "r²SCAN+rVV10": -0.429}, {"member": "Mn", "note": "Its own record lists a doubt, and the adatom is only metastable on the surface."}, {"member": "Fe", "note": "Its own record lists a doubt, and the adatom is only metastable on the surface."}, {"member": "Ni", "note": "Its own record lists a doubt.", "r²SCAN+rVV10": -0.851}, {"member": "Cu", "note": "Its own record lists a doubt."}, {"member": "Zn", "note": "Its own record lists a doubt.", "r²SCAN+rVV10": -0.559}, {"member": "Nb", "note": "Its own record lists a doubt, and the adatom is only metastable on the surface."}, {"member": "Ru", "note": "Its own record lists a doubt."}, {"member": "Rh", "note": "Its own record lists a doubt."}, {"member": "Pd", "note": "Its own record lists a doubt.", "r²SCAN+rVV10": -0.653}, {"member": "Ag", "r²SCAN+rVV10": -0.553}, {"member": "Sb", "r²SCAN+rVV10": -0.747}, {"member": "Ta", "note": "Its own record lists a doubt, and the adatom is only metastable on the surface."}, {"member": "Ir", "note": "Its own record lists a doubt, and the adatom is only metastable on the surface."}, {"member": "Pt", "note": "Its own record lists a doubt.", "r²SCAN+rVV10": -0.817}, {"member": "Au", "r²SCAN+rVV10": -0.63}, {"member": "Bi", "r²SCAN+rVV10": -0.645}], "agreement": {"margin": 0.02, "all methods": {"on_each_member's_sign": {"agree": 19, "disagree": 0}, "on_each_pair's_order": {"agree": 131, "disagree": 17, "too_close_to_tell": 14}}}}, {"quantity": "adsorption energy at the step's foot, in eV", "methods_and_checks": ["Plane-wave PAW in the DFT code. Sites and paths were searched on a learned potential that was corrected to each member's first method, and were converged in every semilocal one, while any hybrid's values are single points. The steps lie only four to six rows apart, and wider terraces weren't tried. That, the slab's thinness and its k-mesh can each move a small value by a large part of itself. An adsorption energy is from the clean slab and the free atom, and is negative where the atom binds. Against 26 measured adsorption energies of metal atoms, nearly all on metals, r²SCAN+rVV10's median error is 26% (0.53 eV; always guessing the measured median gives 15%), and it binds too strongly in 21. That misses our mark of 10%."], "members": [{"member": "Mg", "r²SCAN+rVV10": -2.4}, {"member": "Al", "r²SCAN+rVV10": -4.453}, {"member": "Ti", "note": "Its own record lists a doubt.", "r²SCAN+rVV10": -4.556}, {"member": "Cr", "note": "Its own record lists a doubt, and the adatom is only metastable on the surface.", "r²SCAN+rVV10": -3.332}, {"member": "Mn", "note": "Its own record lists a doubt, and the adatom is only metastable on the surface.", "r²SCAN+rVV10": -3.62}, {"member": "Fe", "note": "Its own record lists a doubt, and the adatom is only metastable on the surface.", "r²SCAN+rVV10": -4.638}, {"member": "Ni", "note": "Its own record lists a doubt.", "r²SCAN+rVV10": -5.367}, {"member": "Cu", "note": "Its own record lists a doubt.", "r²SCAN+rVV10": -4.35}, {"member": "Zn", "note": "Its own record lists a doubt.", "r²SCAN+rVV10": -2.325}, {"member": "Zr", "note": "Its own record lists a doubt.", "r²SCAN+rVV10": -5.807}, {"member": "Nb", "note": "Its own record lists a doubt, and the adatom is only metastable on the surface.", "r²SCAN+rVV10": -5.874}, {"member": "Mo", "note": "Its own record lists a doubt, and the adatom is only metastable on the surface.", "r²SCAN+rVV10": -5.135}, {"member": "Ru", "note": "Its own record lists a doubt.", "r²SCAN+rVV10": -7.498}, {"member": "Rh", "note": "Its own record lists a doubt.", "r²SCAN+rVV10": -7.245}, {"member": "Pd", "note": "Its own record lists a doubt.", "r²SCAN+rVV10": -5.709}, {"member": "Ag", "r²SCAN+rVV10": -3.618}, {"member": "Sn", "r²SCAN+rVV10": -5.097}, {"member": "Sb", "r²SCAN+rVV10": -5.326}, {"member": "Hf", "note": "Its own record lists a doubt.", "r²SCAN+rVV10": -6.18}, {"member": "Ta", "note": "Its own record lists a doubt, and the adatom is only metastable on the surface.", "r²SCAN+rVV10": -6.956}, {"member": "W", "note": "Its own record lists a doubt, and the adatom is only metastable on the surface.", "r²SCAN+rVV10": -6.766}, {"member": "Ir", "note": "Its own record lists a doubt, and the adatom is only metastable on the surface."}, {"member": "Pt", "note": "Its own record lists a doubt.", "r²SCAN+rVV10": -8.126}, {"member": "Au", "r²SCAN+rVV10": -5.138}, {"member": "Bi", "r²SCAN+rVV10": -4.775}], "agreement": {"margin": 0.02, "all methods": {"on_each_member's_sign": {"agree": 25, "disagree": 0}, "on_each_pair's_order": {"agree": 276, "disagree": 19, "too_close_to_tell": 5}}}}]}